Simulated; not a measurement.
{"formula": "CaHf(PO4)2", "space_group": "C2/m", "property": "Seebeck coefficient against doping and temperature", "of": {"carriers": "electrons"}, "method": {"name": "Boltzmann equation at a constant relaxation time, on r²SCAN's bands with spin–orbit coupling", "program": "The DFT code and BoltzTraP2 26.3.1", "known_error": "In our only tests with gaps over 1 eV in r²SCAN, on three oxides and TiCoSb, whose gaps reach 2.2 eV, it fell short of all 14 measured coefficients, typically by a third."}, "notes": ["BoltzTraP2 interpolated the bands from 248 k-points that symmetry leaves distinct, and misses further points near the edges by about 1 meV.", "Each mass is that of one parabolic band with as many electrons and the same conductivity or Seebeck coefficient.", "The values without an axis are for grains of all orientations side by side. In so low a symmetry the axes are the conductivity's principal ones, which are found anew at each doping and temperature.", "While one sign of carrier conducts, the coefficient depends on how the relaxation time changes with energy, and not on its length. The second set of values has scattering in proportion to the density of states, which in doped crystals missed measurements by more, nearly always falling short, and sometimes had the wrong sign.", "The highest power factor is sought among the dopings of 10¹⁷ to 10²¹ per cm³ that give the coefficient the carriers' own sign, and leave the Fermi level within 0.5 eV of the gap.", "Doping only moves the Fermi level in the static crystal's bands, which is crude at 10²¹ per cm³. Phonon drag and polarons are left out, and whether the crystal can be so doped or so heated isn't calculated.", "The remaining notes are on the crystal's structure and ground state.", "The gap in r²SCAN is typically 20 to 30% too narrow, by our tests."], "caution": "The crystal's structure or ground state is in some doubt; see the notes after the results.", "structure": {"cell": {"a": 8.19, "b": 5.335, "c": 7.172, "beta": 89.69}, "sites": [["Ca", "2a", 0, 0, 0], ["Hf", "2c", 0, 0, 0.5], ["P", "4i", 0.3575, 0, 0.2641], ["O", "4i", 0.2396, 0, 0.4313], ["O", "4i", 0.2763, 0, 0.0777], ["O", "8j", 0.033, 0.2621, 0.7147]], "relaxed_in": "r²SCAN", "starting_structure": "a calculated one, made by putting other elements into a structure from the Materials Project or the Crystallography Open Database and relaxing it with the learned potential PET-OMat"}, "values": {"net_doping_per_cm3": [1e+18, 1e+19, 1e+20, 1e+21], "seebeck_coefficient_microvolt_per_K": {"300 K": [-552, -355, -172, -63], "600 K": [-656, -459, -267, -111], "900 K": [-715, -517, -321, -143]}, "seebeck_coefficient_with_scattering_by_density_of_states_microvolt_per_K": {"300 K": [-491, -296, -118, -8], "600 K": [-583, -386, -194, -46], "900 K": [-642, -444, -249, -82]}, "seebeck_coefficient_by_axis_microvolt_per_K": {"best conducting": {"300 K": [-557, -360, -178, -75], "600 K": [-671, -474, -282, -128], "900 K": [-733, -535, -339, -158]}, "second": {"300 K": [-549, -352, -169, -51], "600 K": [-644, -446, -254, -91], "900 K": [-697, -498, -302, -121]}, "third": {"300 K": [-543, -346, -162, -36], "600 K": [-630, -432, -238, -70], "900 K": [-677, -479, -283, -98]}}, "conductivity_over_relaxation_time_1e18_per_ohm_m_s": {"300 K": [0.018, 0.18, 1.7, 13], "600 K": [0.015, 0.15, 1.5, 12], "900 K": [0.013, 0.13, 1.2, 11]}, "conductivity_over_relaxation_time_by_axis_1e18_per_ohm_m_s": {"best conducting": {"300 K": [0.027, 0.27, 2.6, 23], "600 K": [0.025, 0.25, 2.4, 22], "900 K": [0.023, 0.23, 2.2, 21]}, "second": {"300 K": [0.016, 0.16, 1.5, 10], "600 K": [0.013, 0.13, 1.2, 8.8], "900 K": [0.0099, 0.098, 0.96, 7.4]}, "third": {"300 K": [0.011, 0.11, 1.0, 5.8], "600 K": [0.0081, 0.081, 0.77, 4.8], "900 K": [0.0059, 0.058, 0.56, 3.9]}}, "fermi_level_above_the_conduction_band_bottom_eV": {"300 K": [-0.1, -0.04, 0.03, 0.18], "600 K": [-0.26, -0.14, -0.02, 0.16], "900 K": [-0.46, -0.28, -0.09, 0.13]}, "conductivity_mass_in_electron_masses": {"300 K": [1.6, 1.6, 1.6, 2.1], "600 K": [1.9, 1.9, 1.9, 2.4], "900 K": [2.2, 2.2, 2.3, 2.7]}, "seebeck_mass_in_electron_masses": {"300 K": [1.6, 1.6, 1.6, 2.2], "600 K": [1.8, 1.8, 1.8, 2.0], "900 K": [1.9, 1.9, 1.9, 1.9]}, "highest_power_factor_over_relaxation_time_1e10_W_per_m_K2_s": {"300 K": 5.3, "600 K": 15, "900 K": 22}, "doping_at_that_power_factor_per_cm3": {"300 K": 2e+20, "600 K": 6e+20, "900 K": 7e+20}, "seebeck_coefficient_at_that_power_factor_microvolt_per_K": {"300 K": -127, "600 K": -137, "900 K": -165}, "gap_of_these_bands_eV": 4.96}, "ground_state": {"method": "r²SCAN", "program": "dft", "energy_above_hull_meV_per_atom": 35, "magnetic_order": "none"}, "notes_on_the_results": {"notes": ["The bands have a gap of 4.96 eV, against a gap of 4.97 eV without spin–orbit coupling.", "Within 0.3 eV of their bottom, the conduction bands have minima at the zone-boundary point k = (1, 0, 0) (one valley). Here k is in the reciprocal axes of the conventional cell. Valleys with a barrier of under 15 meV between them count as one.", "The remaining notes are on the crystal's structure and ground state.", "The crystal lies 35 meV per atom above another structure of this formula, one built by analogy with a form of CaZrP₂O₈, in space group Pnma."]}, "run_times": {"this_property": ["r²SCAN+SOC single point with band energies, 2 runs (12 atoms, 60 k-points): 18 s (bands at 208 k-points) and 22 s (bands at 72 k-points) on 16 vCPUs.", "BoltzTraP2, band interpolation and Boltzmann transport (12 atoms, 9 bands, 248 irreducible k-points): 6 s on 4 vCPUs (AMD EPYC).", "BoltzTraP2, band interpolation and search for valleys (12 atoms, 9 bands, 248 irreducible k-points): 2 s on 4 vCPUs (AMD EPYC).", "Together these used 11 vCPU-minutes."]}}